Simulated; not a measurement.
{"material": "amorphous Ta₅₀Al₃₁Zr₁₉ oxide", "family": "amorphous high-κ oxides", "design": {"base": "Ta", "second": "Zr", "second_percent": 19, "third": "Al", "third_percent": 31, "fourth": null, "fourth_percent": 0, "nitrogen": 0}, "nominal_atomic_percent": {"Al": 10.02, "O": 67.69, "Ta": 16.16, "Zr": 6.14}, "method": "One cell of this glass, which learned potentials quenched from the melt and DFT then relaxed. One cell's values scatter about the glass's. Springs kept the hot anions from pairing. So fast a quench leaves more disorder than a real glass has, and the composition may really crystallise or unmix. VASP then calculated the cells in r²SCAN+rVV10 at one k-point, without spin. A cell counts as relaxed if no force is over 0.15 eV/Å. A learned potential proposes how the ions follow a strain or a field, and directions in which it slides are pinned. That can leave one cell's modulus a fifth too high. The moduli are Voigt's averages, an upper bound. Neighbours are counted within 1.32 times the cation's usual distance to its three nearest anions, and their means are over the cations. The mean bond length averages each kind of bond's median. The formation energy is from the elements' crystals and molecules, whose runs had their own cutoff and k-meshes, with no correction. The electrons' responses are plain r²SCAN's. The spectrum is of independent electrons on a finer mesh, with the empty bands raised by HSE06's shift. Tauc's line is fitted where α is 30,000 to 200,000 per cm, and no gap is given where it ends well below the cells' lowest transitions. The index is at 633 nm, from ε∞ in a finite field, with that spectrum's dispersion.", "check_against_measurements": {"summary": "Against measurements on dense films and bulk glasses of oxides and oxynitrides, this method's mean error, and its root-mean-square error in a change, were: density 1% low and 5% (45 cases); Young's modulus 18% low and 21% (29 cases); index 1% high and 3% (34 cases); dielectric constant κ 3% low and 37% (76 cases); Tauc gap 13% low and 23% (31 cases, and 1 with no value). Over amorphous materials of all sorts, they were 1% high and 2% for 50 bond lengths, and 1% high and 13% for 53 coordination numbers. No formation energy or thermal conductivity was compared.", "properties": {"density": {"bar": "met", "least_change_taken_as_resolved": "12%"}, "Young's modulus": {"bar": "missed, with an error in a change of 21% (23% among films), against a bar of 11% and 64% for predicting no change", "least_change_taken_as_resolved": "26%"}, "refractive index": {"bar": "missed, with an error in a change of 4.1% among films, against a bar of 3.5% and 19% for predicting no change", "least_change_taken_as_resolved": "7%"}, "dielectric constant κ": {"bar": "missed, with an error in a change of 37% (45% among films), against a bar of 15% and 90% for predicting no change", "least_change_taken_as_resolved": "57%"}, "Tauc gap": {"bar": "missed, with an error in a change of 23%, against a bar of 9% and 39% for predicting no change", "least_change_taken_as_resolved": "26%"}, "mean bond length": {"bar": "missed, with an error in a change of 2.7% among films, against a bar of 2% and 22% for predicting no change", "least_change_taken_as_resolved": "4%"}, "mean coordination number": {"bar": "missed, with an error in a change of 13% (15% among films), against a bar of 10% and 69% for predicting no change", "least_change_taken_as_resolved": "17%"}}}, "atoms_in_the_cell": {"Al": 10, "O": 67, "Ta": 16, "Zr": 6}, "density_g_per_cm3": 6.558, "mean_coordination": 5.594, "mean_bond_length_angstrom": 1.972, "formation_energy_ev_per_atom": -3.19, "static_dielectric_constant": 21.473, "refractive_index": 2.063, "tauc_gap_ev": 4.844, "electronic_dielectric_constant": 4.103, "hse06_gap_between_levels_at_gamma_ev": 4.882, "failures": ["It gave no elastic constants. They came out unstable, which this method's noise can cause."], "structure_from_the_learned_potential": {"cubic_cell_side_angstrom": 10.845, "positions_angstrom": {"Al": [[2.364, 9.035, 6.953], [5.143, 3.014, 2.787], [2.438, 2.642, 2.705], [5.797, 1.33, 5.267], [7.826, 7.617, 6.284], [7.285, 10.149, 0.86], [2.228, 3.863, 10.742], [4.765, 7.292, 5.516], [10.349, 4.002, 3.221], [4.081, 0.178, 1.434]], "O": [[6.063, 0.109, 9.33], [9.064, 6.018, 9.18], [7.919, 8.192, 8.217], [3.691, 5.375, 7.962], [6.32, 0.13, 4.117], [4.12, 0.99, 5.472], [0.404, 0.923, 6.312], [7.254, 9.304, 6.107], [8.142, 10.012, 2.389], [5.331, 3.796, 6.883], [9.033, 0.181, 4.932], [5.646, 8.122, 10.271], [9.376, 6.707, 6.589], [2.241, 3.634, 8.899], [7.834, 4.379, 6.317], [8.92, 3.295, 10.701], [7.468, 0.988, 0.422], [2.216, 9.364, 5.134], [3.609, 0.118, 10.623], [4.942, 8.391, 4.185], [1.26, 8.808, 1.122], [6.301, 6.665, 6.17], [0.347, 1.115, 9.366], [10.548, 9.191, 9.507], [7.955, 6.103, 0.512], [6.658, 7.571, 2.187], [10.231, 2.299, 2.431], [1.824, 1.536, 4.095], [4.066, 1.719, 8.341], [9.673, 4.972, 1.869], [10.785, 4.268, 7.25], [9.87, 5.548, 4.19], [5.868, 2.912, 4.418], [8.968, 10.813, 7.976], [8.214, 8.939, 10.791], [0.123, 6.831, 10.73], [8.199, 7.9, 4.418], [1.791, 5.559, 5.604], [3.787, 7.116, 1.796], [5.586, 10.041, 1.432], [3.311, 9.803, 2.479], [2.489, 3.16, 6.406], [0.544, 9.017, 7.209], [6.102, 6.105, 8.903], [6.35, 3.372, 1.599], [7.099, 5.24, 3.832], [3.561, 7.702, 6.691], [2.998, 6.89, 10.112], [4.077, 1.654, 2.32], [4.426, 5.697, 4.789], [9.691, 7.887, 2.005], [2.493, 0.009, 7.403], [1.65, 7.248, 3.156], [5.276, 9.337, 7.786], [3.035, 9.029, 8.758], [1.983, 5.206, 1.166], [3.682, 3.939, 2.991], [4.015, 3.871, 10.519], [0.347, 4.006, 10.488], [9.928, 3.148, 4.818], [1.151, 6.46, 8.161], [6.624, 0.956, 6.765], [6.218, 3.131, 9.374], [1.792, 2.416, 1.007], [1.262, 3.955, 3.339], [0.274, 10.254, 3.332], [10.222, 0.057, 0.819]], "Ta": [[10.185, 9.062, 0.628], [1.835, 4.864, 7.391], [7.027, 10.328, 7.787], [2.062, 7.009, 0.792], [7.237, 7.211, 9.856], [6.121, 4.705, 5.418], [9.79, 5.269, 10.808], [10.803, 10.768, 8.006], [9.583, 4.802, 5.931], [4.401, 3.557, 8.676], [7.139, 2.738, 0.07], [7.809, 9.87, 4.205], [4.122, 10.68, 8.864], [1.744, 9.159, 3.374], [5.051, 8.362, 2.346], [2.428, 1.404, 5.979]], "Zr": [[10.35, 7.47, 8.35], [10.706, 1.986, 0.389], [2.541, 5.465, 3.786], [10.543, 1.226, 4.225], [8.37, 6.502, 2.804], [4.36, 7.329, 8.669]]}}, "structure_relaxed_by_dft": {"cubic_cell_side_angstrom": 10.66, "positions_angstrom": {"Al": [[2.36, 8.931, 6.956], [5.232, 3.174, 2.71], [2.503, 2.553, 2.746], [5.919, 0.96, 4.772], [7.75, 7.432, 6.151], [6.974, 10.067, 0.22], [2.376, 4.057, 0.083], [4.577, 7.04, 5.575], [10.161, 3.895, 3.186], [3.964, 0.353, 1.353]], "O": [[6.073, 10.435, 9.264], [8.854, 5.971, 9.02], [7.526, 7.962, 7.94], [3.523, 5.14, 7.745], [6.173, 10.097, 3.742], [4.17, 0.935, 5.167], [0.3, 0.798, 6.143], [7.667, 9.202, 5.822], [8.184, 10.011, 1.763], [5.283, 3.647, 6.774], [8.332, 0.467, 4.254], [5.423, 7.927, 9.891], [9.352, 6.643, 6.544], [2.324, 3.413, 8.938], [7.796, 4.457, 6.025], [9.05, 3.355, 10.309], [7.814, 0.96, 10.607], [2.211, 9.547, 5.209], [3.39, 0.238, 10.417], [4.464, 8.094, 4.247], [1.101, 8.742, 1.438], [6.195, 6.505, 6.008], [0.355, 1.289, 9.155], [10.394, 9.209, 9.453], [7.687, 5.987, 0.525], [6.676, 7.879, 2.382], [9.978, 2.296, 2.362], [1.71, 1.189, 3.819], [4.227, 1.712, 8.295], [9.434, 4.84, 1.828], [10.449, 3.914, 7.428], [9.618, 5.416, 4.057], [5.985, 2.696, 4.272], [8.749, 0.053, 7.924], [8.017, 8.641, 10.424], [10.659, 6.967, 0.02], [8.086, 7.484, 4.353], [1.17, 5.21, 5.618], [3.849, 7.605, 1.541], [5.485, 10.113, 1.217], [3.225, 9.923, 2.568], [2.321, 2.877, 6.259], [0.57, 8.86, 7.17], [5.792, 5.693, 8.813], [6.457, 3.118, 1.484], [6.508, 5.054, 3.44], [3.361, 7.486, 6.714], [2.684, 6.39, 10.084], [4.154, 1.759, 2.302], [4.162, 5.433, 4.992], [9.289, 7.891, 2.227], [2.475, 0.077, 7.398], [1.826, 7.337, 3.432], [5.069, 9.539, 7.2], [3.02, 8.827, 8.738], [2.068, 5.365, 1.685], [3.676, 3.919, 3.09], [4.143, 4.035, 10.469], [0.594, 4.296, 10.499], [9.79, 3.091, 4.837], [1.075, 6.159, 8.121], [6.638, 0.939, 6.373], [6.311, 3.059, 9.115], [1.921, 2.524, 1.041], [1.251, 3.732, 3.407], [10.443, 9.743, 3.704], [10.464, 0.148, 0.911]], "Ta": [[9.78, 9.068, 0.745], [1.651, 4.406, 7.415], [6.916, 10.088, 7.353], [2.104, 7.1, 1.039], [6.993, 6.945, 9.57], [6.023, 4.485, 5.323], [9.656, 5.285, 10.647], [10.575, 10.65, 7.926], [9.653, 4.794, 5.903], [4.476, 3.583, 8.62], [7.308, 2.694, 10.587], [8.086, 9.307, 3.562], [4.121, 10.528, 8.744], [1.614, 9.216, 3.448], [5.044, 8.707, 2.62], [2.439, 1.099, 5.702]], "Zr": [[10.285, 7.4, 8.343], [0.037, 2.045, 0.379], [2.39, 5.312, 3.924], [10.118, 1.199, 4.196], [8.031, 6.193, 2.729], [3.988, 6.968, 8.695]]}}, "run_times": ["melt and quench on the learned potential PET-MAD-S 1.6, 4 runs (99 atoms): 3,850 to 4,087 s each on 4 vCPUs (Intel Xeon).", "r²SCAN+rVV10 relaxation in VASP, 6 runs (99 atoms): 561 to 1,331 s each on 16 vCPUs (AMD EPYC).", "r²SCAN response to a field in VASP, 4 runs (99 atoms): 965 to 2,912 s each on 16 vCPUs (AMD EPYC, Intel Xeon).", "r²SCAN+rVV10 force constants in VASP, 4 runs (99 atoms): 609 to 785 s each on 16 vCPUs (AMD EPYC).", "r²SCAN+rVV10 elastic constants in VASP, 5 runs (99 atoms): 813 to 1,848 s each on 16 vCPUs (AMD EPYC, Intel Xeon).", "HSE06 levels in VASP, 4 runs (99 atoms): 145 to 275 s each on 16 vCPUs (AMD EPYC, Intel Xeon).", "r²SCAN optical spectrum in VASP, 4 runs (99 atoms): 613 to 1,094 s each on 16 vCPUs (AMD EPYC, Intel Xeon).", "melt and quench on the learned potential PET-MAD-S 1.6 (with VASP's single points, to correct its pressure), 2 runs (99 atoms): 8,200 to 8,402 s each on 4 vCPUs (AMD EPYC).", "r²SCAN+rVV10 elastic constants in VASP, with no result: 1,126 s on 16 vCPUs (AMD EPYC)."]}